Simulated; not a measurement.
{"formula": "NaNdO2", "space_group": "I4_1/amd", "property": "Bader charges", "method": {"name": "r²SCAN, with Bader's analysis of the density", "program": "our DFT code", "known_error": "In our tests on ten compounds of lanthanides with 4f in the core, our DFT code's charge on the lanthanide was 0.03 to 0.08 e higher than VASP's, and no other element's differed by more."}, "notes": ["A Bader charge is not an oxidation state: in a salt it's usually smaller, and in an alloy it also counts how the atoms share the space.", "Our own script averages the atoms' charges, and gives any maximum of the density on a bond between two like atoms of a non-metal or metalloid to those atoms.", "The remaining notes are on the crystal's structure and ground state.", "Nd is calculated as trivalent, with its 4f electrons held in the core, so their moment and levels are left out. Its PAW file is pslibrary's, regenerated with an added f projector that was set by agreement with VASP.", "The gap in r²SCAN is usually too narrow, but the 4f levels that are left out, above all Pr's and Tb's, can really lie inside a wide gap, and make the real one narrower still."], "caution": "The crystal's structure or ground state is in some doubt; see the notes after the results.", "structure": {"origin_choice": 2, "cell": {"a": 4.748, "c": 10.958}, "sites": [["Na", "4a", 0, 0.75, 0.125], ["Nd", "4b", 0, 0.25, 0.375], ["O", "8e", 0, 0.25, 0.1552]], "relaxed_in": "r²SCAN", "starting_structure": "a calculated one from the Materials Project"}, "values": {"mean_charges_e": {"Na": 0.86, "Nd": 2.12, "O": -1.49}, "mean_basin_volumes_Å3": {"Na": 8.8, "Nd": 17.2, "O": 17.9}}, "ground_state": {"method": "r²SCAN", "program": "our DFT code", "energy_above_hull_meV_per_atom": 0, "magnetic_order_without_4f_moments": "none"}, "notes_on_the_results": {"notes": ["The remaining notes are on the crystal's structure and ground state.", "Learned potentials relaxed some other structures of this formula and put them higher, and DFT didn't calculate them, so one may still be lower."]}, "run_times": {"this_property": ["Our DFT code, r²SCAN single point with Bader charges (8 atoms, 400 k-points): 10 s on 4 vCPUs (AMD EPYC)."]}}